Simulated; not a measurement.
{"formula": "MgPd2Sb", "space_group": "P4/mmm", "property": "orbital make-up of the electronic states", "method": {"name": "r²SCAN, with Löwdin's projections of the states", "program": "our DFT code", "known_error": "In our tests on 61 crystals, our DFT code and VASP agreed within 0.05 eV on a centre and 1 point on a share nine times in ten, but another choice of orbitals often changes a share by 10 to 60% of itself, and typically moves a centre by 0.1 eV, or by 0.3 for an early metal's d and 0.7 for a metal's p."}, "notes": ["Our DFT code projects the states on free atoms' orbitals, made orthogonal by Löwdin's method, and our own script averages over energy, so counts and shares are approximate.", "A shell's centre is the mean energy of the middle 80% of its filled states, over all its element's atoms, and its marks are the means around their 10% and 90% points. Its count includes its share of the bonds, so a formally empty shell has one too.", "Energies are from the Fermi level, and states are counted down to −12 eV, or −17 for Sb 5s and Sb 5p. A shell may have gaps between its marks, so its centre is a mean and needn't be a level. Weight in a distant band can pull a mark far out, and the centre too.", "Densities of states are of both spins, and are converged to about 5%, except beside narrow peaks and in dips. Those at the Fermi level are averaged over about 0.1 eV, so beside a steep edge they take in its tail.", "The rest of the states lies in shells that aren't named, such as most elements' outer s, or in no orbital, as between the atoms. Most metals' empty p shells aren't projected on, so their neighbours' counts and shares take in part of that weight.", "These states are calculated without spin–orbit coupling, which would split Sb 5p."], "caution": "The crystal's structure or ground state is in some doubt; see the notes after the results.", "values": {"filled_shells": {"Pd 4d": {"electrons_per_atom": 9.5, "centre_eV": -3.3, "lower_mark_eV": -5.0, "upper_mark_eV": -1.8}, "Sb 5s": {"electrons_per_atom": 1.7, "centre_eV": -9.99, "lower_mark_eV": -11.5, "upper_mark_eV": -2.4}, "Sb 5p": {"electrons_per_atom": 3.7, "centre_eV": -4.2, "lower_mark_eV": -6.4, "upper_mark_eV": -0.7}}, "states_at_the_fermi_level_per_eV_per_atom": 0.33, "mean_states_per_eV_per_atom_in_ranges_from_the_fermi_level": {"−1.5 to 0 eV": 0.46, "−0.3 to 0 eV": 0.36, "0 to 0.3 eV": 0.31, "0 to 1.5 eV": 0.27}, "shares_at_the_fermi_level_percent": {"Sb 5p": 35, "Pd 4d": 33, "Sb 5s": 7, "the rest": 24}, "states_at_the_fermi_level_per_eV_per_atom_of_its_element": {"Pd 4d": 0.22, "Sb 5s": 0.097, "Sb 5p": 0.47}}, "structure": {"cell": {"a": 4.364, "c": 3.606}, "sites": [["Mg", "1a", 0, 0, 0], ["Pd", "2e", 0, 0.5, 0.5], ["Sb", "1c", 0.5, 0.5, 0]], "relaxed_in": "r²SCAN", "starting_structure": "a calculated one from the Open Quantum Materials Database"}, "ground_state": {"method": "r²SCAN", "program": "our DFT code", "energy_above_hull_meV_per_atom": 59, "magnetic_order": "none"}, "notes_on_the_results": {"notes": ["Within 1.5 eV of the Fermi level the density of states, per eV and atom and averaged over about 0.1 eV, is highest (0.88) at −0.80 eV. It stays above half of that from −1.03 to −0.48 eV. Within 1.5 eV of the Fermi level it is lowest (0.23) at the upper end of that range.", "The remaining notes are on the crystal's structure and ground state.", "Another structure of this formula, one from the Materials Project in space group Fm-3m, lies 28 meV per atom below the crystal."]}, "run_times": {"this_property": ["Our DFT code, r²SCAN single point with density of states (4 atoms, 640 k-points, 4,050-point k-mesh for the density of states): 34 s on 4 vCPUs (Intel Xeon)."]}}